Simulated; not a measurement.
{"formula": "RbH2PO4·H2O", "space_group": "P2_1/c", "property": "Seebeck coefficient against doping and temperature", "of": {"carriers": "holes"}, "method": {"name": "Boltzmann equation at a constant relaxation time, on HSE06's bands with spin–orbit coupling, as our own script fitted them to its levels and r²SCAN's", "program": "The DFT code and BoltzTraP2 26.3.1", "known_error": "In our only tests with gaps over 1 eV in r²SCAN, on three oxides and TiCoSb, whose gaps reach 2.2 eV, it fell short of all 14 measured coefficients, typically by a third. Our checks add no k-points between the lines that a note describes, so a value can occasionally be off by several times what they show, above all where many bands cross near an edge, as in a supercell."}, "notes": ["Each mass is that of one parabolic band with as many holes and the same conductivity or Seebeck coefficient.", "The values without an axis are for grains of all orientations side by side. In so low a symmetry the axes are the conductivity's principal ones, which are found anew at each doping and temperature.", "While one sign of carrier conducts, the coefficient depends on how the relaxation time changes with energy, and not on its length. The second set of values has scattering in proportion to the density of states, which in doped crystals missed measurements by more, nearly always falling short, and sometimes had the wrong sign.", "Doping only moves the Fermi level in the static crystal's bands, which is crude at 10²¹ per cm³. Phonon drag and polarons are left out, and whether the crystal can be so doped or so heated isn't calculated.", "The remaining notes are on the crystal's structure and ground state.", "The gap in r²SCAN is typically 20 to 30% too narrow, by our tests."], "caution": "Some of these results are doubtful; see the notes after them.", "values": {"net_doping_per_cm3": [1e+18, 1e+19, 1e+20, 1e+21], "seebeck_coefficient_microvolt_per_K": {"300 K": [802, 603, 405, 207], "600 K": [849, 650, 452, 253], "900 K": [883, 685, 486, 288]}, "seebeck_coefficient_with_scattering_by_density_of_states_microvolt_per_K": {"300 K": [790, 591, 394, 202], "600 K": [860, 661, 463, 266], "900 K": [911, 713, 514, 318]}, "seebeck_coefficient_by_axis_microvolt_per_K": {"best conducting": {"300 K": [791, 592, 394, 195], "600 K": [840, 641, 443, 244], "900 K": [878, 679, 481, 283]}, "second": {"300 K": [815, 616, 418, 220], "600 K": [853, 655, 456, 257], "900 K": [877, 678, 480, 280]}, "third": {"300 K": [815, 617, 418, 222], "600 K": [863, 665, 466, 267], "900 K": [902, 704, 505, 308]}}, "conductivity_over_relaxation_time_1e18_per_ohm_m_s": {"300 K": [0.00067, 0.0067, 0.066, 0.6], "600 K": [0.00041, 0.0041, 0.041, 0.39], "900 K": [0.00033, 0.0033, 0.033, 0.32]}, "conductivity_over_relaxation_time_by_axis_1e18_per_ohm_m_s": {"best conducting": {"300 K": [0.0011, 0.011, 0.11, 0.96], "600 K": [0.00062, 0.0062, 0.061, 0.58], "900 K": [0.00047, 0.0047, 0.047, 0.45]}, "second": {"300 K": [0.00052, 0.0052, 0.051, 0.48], "600 K": [0.00034, 0.0034, 0.034, 0.33], "900 K": [0.00027, 0.0027, 0.027, 0.26]}, "third": {"300 K": [0.00041, 0.0041, 0.04, 0.37], "600 K": [0.00028, 0.0028, 0.028, 0.27], "900 K": [0.00024, 0.0024, 0.024, 0.24]}}, "fermi_level_below_the_valence_band_top_eV": {"300 K": [-0.2, -0.14, -0.08, -0.02], "600 K": [-0.44, -0.32, -0.2, -0.08], "900 K": [-0.69, -0.51, -0.33, -0.15]}, "conductivity_mass_in_electron_masses": {"300 K": [42, 42, 42, 47], "600 K": [68, 68, 69, 72], "900 K": [85, 85, 86, 88]}, "seebeck_mass_in_electron_masses": {"300 K": [11, 11, 11, 10], "600 K": [7.8, 7.8, 7.8, 7.5], "900 K": [6.8, 6.8, 6.8, 6.7]}, "highest_power_factor_over_relaxation_time_1e10_W_per_m_K2_s": {"300 K": 2.6, "600 K": 2.5, "900 K": 2.6}, "doping_at_that_power_factor_per_cm3": {"300 K": 1e+21, "600 K": 1e+21, "900 K": 1e+21}, "seebeck_coefficient_at_that_power_factor_microvolt_per_K": {"300 K": 207, "600 K": 253, "900 K": 288}, "gap_of_these_bands_eV": 7.18}, "structure": {"cell": {"a": 7.151, "b": 7.762, "c": 9.453, "beta": 104.15}, "sites": [["Rb", "4e", 0.1779, 0.2232, 0.0396], ["H", "4e", 0.0642, 0.5162, 0.2148], ["H", "4e", 0.1214, 0.5862, 0.7765], ["H", "4e", 0.3606, 0.6798, 0.4452], ["H", "4e", 0.4261, 0.5061, 0.8305], ["P", "4e", 0.3667, 0.7091, 0.1536], ["O", "4e", 0.0062, 0.5329, 0.7175], ["O", "4e", 0.2035, 0.5855, 0.1018], ["O", "4e", 0.3585, 0.6352, 0.5441], ["O", "4e", 0.3786, 0.7083, 0.8018], ["O", "4e", 0.432, 0.1219, 0.3449]], "relaxed_in": "r²SCAN", "starting_structure": "a calculated one from the Materials Project"}, "ground_state": {"method": "r²SCAN", "program": "dft", "energy_above_hull_meV_per_atom": 5, "magnetic_order": "none"}, "notes_on_the_results": {"notes": ["The holes are so heavy that they may hop rather than move in bands, which the calculation assumes.", "The bands are r²SCAN's, corrected by a fit to HSE06's own levels at 36 k-points. Near the edges the fit misses a point that is left out of it by about 3 meV, on average.", "The bands have a gap of 7.18 eV, against a gap of 6.03 eV in r²SCAN with spin–orbit coupling.", "Within 0.3 eV of their top, the valence bands have maxima at the zone-boundary point k = (0.5, 0, 0) (one valley), at the zone-boundary point k = (0.5, 0.5, −0.5) (one valley, 0.02 eV lower), at the zone-boundary point k = (0, 0.5, 0) (one valley, shared by 2 bands, 0.07 eV lower), at the zone-boundary point k = (0.5, 0, 0) (one valley, 0.20 eV lower) and further off at other points. Here k is in the reciprocal axes of the conventional cell. Valleys with a barrier of under 15 meV between them count as one. Where two bands cross, the interpolation can make the crossing look like a valley.", "The sums count the calculated bands' states within 1.2 eV of the band edges, with BoltzTraP2's limit on the Fermi function's argument (fd._FD_XMAX) set to 60. For the second set, our script finds the mean squared velocity at each energy in bins of 0.005 meV, on up to eight randomly shifted k-meshes.", "BoltzTraP2 interpolated the bands from 330 k-points that symmetry leaves distinct, and misses further points near the edges by about 1 meV. The crystal's lattice planes lie up to 9.2 Å apart, so each k-point near a band edge was put on a line of 12 across the zone, at right angles to those planes. As a check, the sums were repeated with lines of half as many, and with a Fourier series that is smoother from one line to the next, each time with other random shifts. That changes the given tables of Seebeck coefficients and conductivities by 2% or less, with a coefficient's size taken as at least 86 μV/K and at most 500.", "The highest power factor is sought among the dopings of 10¹⁷ to 10²¹ per cm³ that give the coefficient the carriers' own sign, and leave the Fermi level within 0.5 eV of the gap. At 300, 600 and 900 K it is still rising at one of those limits."]}, "run_times": {"this_property": ["r²SCAN+SOC single point with band energies, 5 runs (44 atoms, 24 k-points): from 23 s (bands at 4 k-points) to 1.8 min (bands at 41 k-points) on 16 vCPUs (Intel Xeon), summing to 5.0 min.", "Gaussian-process model of a hybrid's correction to the bands, 3 runs: 1 to 2 s each on 4 vCPUs (AMD EPYC), summing to 4 s.", "HSE06+SOC single point with band energies, 5 runs (44 atoms, 12 k-points, bands at 6 k-points, light settings): 64 s to 3.0 min each on 32 vCPUs, summing to 11 min.", "r²SCAN+SOC single point with band energies, 3 runs (44 atoms, 24 k-points, bands at 76 k-points): 2.2 to 2.4 min each on 16 vCPUs (Intel Xeon), summing to 6.8 min.", "BoltzTraP2, band interpolation and Boltzmann transport, 3 runs (44 atoms, 18 bands): from 25 s (228 irreducible k-points) to 34 s (330 irreducible k-points) on 4 vCPUs (AMD EPYC), summing to 86 s.", "BoltzTraP2, band interpolation and search for valleys (44 atoms, 18 bands, 108 irreducible k-points): 3 s on 4 vCPUs (AMD EPYC).", "Together these used 9.1 vCPU-hours."]}}